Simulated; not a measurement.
{"formula": "SrCaCr(PO4)2", "space_group": "P-1", "property": "orbital make-up of the electronic states", "method": {"name": "r²SCAN+U (U = 1 eV on Cr), with Löwdin's projections of the states", "program": "our DFT code", "known_error": "In our tests on eleven compounds of Cr to Ni, VASP's U, which acts on other orbitals than our DFT code's, gave the d states 1 to 9 points more of the valence edge, in one made the lowest empty state another band's, and moved the d states' centre up by up to 0.4 eV and the anion's p down by up to 0.6 in the five where those were compared, while another choice of orbitals often changes a share by 10 to 60% of itself."}, "notes": ["Our DFT code projects the states on free atoms' orbitals, made orthogonal by Löwdin's method, and our own script averages over energy, so counts and shares are approximate.", "A shell's centre is the mean energy of the middle 80% of its filled states, over all its element's atoms, and its marks are the means around their 10% and 90% points. Its count includes its share of the bonds, so a formally empty shell has one too.", "What a shell has below the lowest energy that is counted, as in the 2s bands of N, O and F, is left out, so its count can be short.", "Energies are from the valence-band top, and states are counted down to −12 eV. A shell may have gaps between its marks, so its centre is a mean and needn't be a level. Weight in a distant band can pull a mark far out, and the centre too.", "The U lowers the filled states of the shell that it acts on and raises the empty ones, so these figures depend on its size.", "The shares of the highest filled and the lowest empty state are means over any states that are degenerate with them. Those within 0.3 eV can differ, since a flatter band nearby can outweigh that state.", "The rest of the states lies in shells that aren't named, such as most elements' outer s, or in no orbital, as between the atoms. Most metals' empty p shells aren't projected on, so their neighbours' counts and shares take in part of that weight.", "The empty d shells of Sr and Ca are projected on for the shares, and not for the counts.", "The d shells of Sr and Ca are wide enough to take in part of the neighbours' states, so their weight in the filled states can be too high.", "The remaining notes are on the crystal's structure and ground state.", "In our tests on oxides, the gap in r²SCAN with a U missed measured ones by 0.5 eV on average, and was about as often too wide as too narrow.", "r²SCAN+U can choose the wrong magnetic order, or give one to a crystal that really has none."], "caution": "The crystal's structure or ground state is in some doubt; see the notes after the results.", "values": {"filled_shells": {"Cr 3d": {"electrons_per_atom": 4.4, "centre_eV": -1.32, "lower_mark_eV": -5.4, "upper_mark_eV": -0.1}, "P 3p": {"electrons_per_atom": 1.0, "centre_eV": -6.71, "lower_mark_eV": -7.4, "upper_mark_eV": -4.6}, "O 2p": {"electrons_per_atom": 5.1, "centre_eV": -4.43, "lower_mark_eV": -7.6, "upper_mark_eV": -2.4}}, "shares_within_0.3_eV_of_the_valence_band_top_percent": {"Cr 3d": 74, "O 2p": 17, "the rest": 9}, "shares_within_0.3_eV_of_the_conduction_band_bottom_percent": {"Cr 3d": 72, "O 2p": 14, "P 3p": 2, "Ca 3d": 1, "Sr 4d": 1, "the rest": 11}, "shares_of_the_highest_filled_state_percent": {"Cr 3d": 71, "O 2p": 19, "the rest": 9}, "shares_of_the_lowest_empty_state_percent": {"Cr 3d": 72, "O 2p": 13, "P 3p": 2, "Ca 3d": 2, "Sr 4d": 1, "the rest": 11}}, "structure": {"cell": {"a": 5.87, "b": 6.677, "c": 9.322, "alpha": 107.83, "beta": 105.42, "gamma": 95.33}, "sites": [["Sr", "2i", 0.1939, 0.1989, 0.4257], ["Ca", "2i", 0.4665, 0.5813, 0.8282], ["Cr", "2i", 0.1373, 0.8469, 0.037], ["P", "2i", 0.131, 0.5914, 0.2738], ["P", "2i", 0.3622, 0.0273, 0.7886], ["O", "2i", 0.1086, 0.4063, 0.117], ["O", "2i", 0.0704, 0.4552, 0.658], ["O", "2i", 0.1859, 0.9081, 0.8465], ["O", "2i", 0.1184, 0.8, 0.2374], ["O", "2i", 0.2413, 1.0032, 0.6181], ["O", "2i", 0.381, 0.5931, 0.3827], ["O", "2i", 0.4152, 0.0883, 0.1961], ["O", "2i", 0.4594, 0.2632, 0.8994]], "relaxed_in": "r²SCAN+U (U = 1 eV on Cr)", "starting_structure": "a calculated one from the Materials Project"}, "ground_state": {"method": "r²SCAN+U", "program": "our DFT code", "energy_above_hull_meV_per_atom": 34, "magnetic_order": "antiferromagnetic"}, "notes_on_the_results": {"notes": ["The remaining notes are on the crystal's structure and ground state.", "The electrons with a U may settle in several states, and this is the lowest that a search found in this cell."]}, "run_times": {"this_property": ["Our DFT code, r²SCAN+U single point with density of states, 2 runs (26 atoms, 60 k-points, 630-point k-mesh for the density of states, spin-polarised): 7.9 to 18 min each on 16 vCPUs (AMD EPYC).", "Of these, the runs added for the analysis of the shells (methods run: r²SCAN+U) used 2.1 vCPU-hours.", "Of these, the runs added for the analysis of the band edges (methods run: r²SCAN+U) used 4.7 vCPU-hours.", "A calculation may also rest on runs that weren't added for it."]}}